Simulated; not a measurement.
{"material": "amorphous SiO₂/largely crystalline HfO₂ with an oxide layer of 50% Ba and 50% Sc", "family": "dipole layers between amorphous silica and largely crystalline hafnia", "design": {"dopant": "Sc", "codopant": "Ba", "share": 50}, "added_cations_1e14_per_cm2": {"Ba": 3.63, "Sc": 3.63}, "method": "Learned potentials made this structure. NEP89 quenched the two films, and PET-MAD relaxed them, and then, with every mass set to 25 u, melted the middle of the stack at 5000 K, held it at 3200 K for 4.5 ps, cooled it to 1400 K in 9 ps and then to 100 K, and relaxed it. r²SCAN at 500 eV (PAW, Γ point, dipole correction) then relaxed it for up to 12 steps, towards 0.12 eV/Å. Atoms tagged 0 stayed where the potentials put them, and those tagged 2 moved as one body. The undoped stacks' and crystalline oxides' values were calculated beforehand in the DFT code, with the same PAW files. A threshold shift is the vacuum step of a blank, which is the same stack with a layer of HfO₂, less this stack's.", "check_against_measurements": "This method missed its check: for six elements, differences between mean shifts were 0.32 V off, where 0.25 was allowed and predicting no change gives 0.44. That supports a large change's direction, and not its size. The other quantities are unchecked. No measured shift was compared for Ba. Measured with Sc alone, in other stacks: −0.05 V for a whole film of its oxide, with fixed charge taken out (Adachi et al., ECS Transactions 11(4), 157, 2007).", "limits": "There is no silicon channel, gate metal or fixed charge, and the layer was put at the interface by hand. The potentials have no explicit long-range electrostatics. PET-MAD's energies favour large dipoles more than r²SCAN's do, so it probably exaggerates differences between layers. The slab's free faces can set its gap. The melt's height is fixed by an assumed volume for each oxide, which the added thickness mostly repeats.", "note": "This is one small glass. Its step scatters from glass to glass by 0.6 to 1.2 V, depending on the layer, so only the mean of many is a prediction. A state's shares are as the DFT code divides it among the atoms, and another division would give other shares.", "zero_of_the_shifts": "The blank only adds HfO₂ to HfO₂, which should shift nothing, yet its vacuum step lies 0.26 ± 0.05 V from that of the stack with no layer, for an unknown cause. So the zero of these shifts is unsure by about that much, and those from the blank were mostly more negative than the measured ones.", "threshold_shift_of_all_cells_V": {"mean": -0.88, "standard_error": 0.081, "cells": 128, "mean_from_the_stack_with_no_layer": -0.615}, "r2SCAN": {"vacuum_step_hafnia_less_silica_eV": -0.194, "slab_gap_eV": 4.026, "highest_filled_state_shares": {"Si": 0.0, "O": 0.95, "Hf": 0.05, "Ba": 0.0, "Sc": 0.0}, "lowest_empty_state_shares": {"Si": 0.0, "O": 0.49, "Hf": 0.46, "Ba": 0.03, "Sc": 0.02}, "threshold_shift_V": -1.898, "largest_force_left_eV_per_angstrom": 0.063, "dopants": {"Ba": {"effective_coordination_number": 7.49, "oxygen_bond_angstrom": 2.829, "share_of_its_oxygens_on_Si": 0.54, "share_of_its_oxygens_on_Hf": 0.46}, "Sc": {"effective_coordination_number": 5.13, "oxygen_bond_angstrom": 2.081, "share_of_its_oxygens_on_Si": 0.37, "share_of_its_oxygens_on_Hf": 0.68}}, "Si_O_Si_bridges": 44, "oxygens_on_one_Si": 9, "O_O_bonds": 0}, "structure_from_the_learned_potentials": {"cell_angstrom": [10.5, 10.5, 29.0], "elements": "Si O Si Si Si O O O O Si O O Si O O O O O Si O O Si O O Si Si O Si O Si O O O O Si O O Si O Si O O O Si Si O Si Si Si O Si O O O Si O O O O O O O O Si O O O O O Si O O O Hf Hf Hf Hf Hf Hf O Hf O Hf O O O O O Hf Hf O O O O Hf O O O Hf O O O O O Hf O O O O Hf Hf Hf Hf O O O O O O O O Hf O Hf O O O Hf O O O O Hf O O O O Hf O Hf O O Hf O Ba O O Ba O Ba Sc O Ba O O O Sc O Sc O O Sc", "tags": "111101100011101111100011001001100010010001111001001111000110010000110111121221211111212122211222211112121211212212112211112112211122112222221222111111111111111111", "positions_angstrom": [[9.28, 8.337, 11.858], [9.912, 9.585, 12.588], [6.409, 7.672, 11.649], [2.307, 7.347, 9.493], [8.864, 7.868, 6.311], [10.2, 2.09, 12.041], [1.433, 6.291, 10.378], [5.533, 2.681, 6.648], [7.373, 4.471, 6.008], [2.384, 2.802, 8.864], [3.318, 10.044, 12.756], [9.244, 3.842, 10.276], [5.382, 4.944, 11.78], [10.433, 10.126, 8.539], [4.571, 10.08, 10.38], [9.1, 1.356, 9.769], [9.182, 8.251, 10.227], [3.418, 1.844, 9.693], [8.028, 7.497, 9.361], [9.747, 3.645, 5.359], [7.304, 3.575, 8.452], [9.928, 2.061, 5.739], [6.47, 6.108, 12.096], [1.406, 6.721, 15.419], [4.35, 5.27, 8.768], [6.373, 3.944, 7.159], [2.624, 8.506, 10.596], [0.784, 9.171, 7.527], [3.167, 4.187, 8.649], [3.201, 5.838, 13.953], [2.256, 6.684, 12.897], [6.188, 0.344, 5.629], [8.029, 0.079, 7.475], [1.421, 7.861, 8.212], [1.025, 6.132, 11.978], [2.064, 2.247, 7.4], [4.922, 0.519, 7.982], [6.23, 1.986, 11.965], [10.311, 8.581, 6.39], [8.949, 4.845, 6.141], [3.718, 6.763, 8.847], [0.658, 4.651, 12.38], [7.723, 8.235, 12.419], [8.532, 4.506, 9.0], [4.76, 0.93, 9.559], [1.906, 10.106, 6.844], [2.13, 1.106, 6.267], [10.075, 2.453, 10.499], [5.07, 1.144, 6.482], [5.334, 5.141, 7.499], [3.808, 9.182, 11.462], [4.932, 8.156, 12.035], [5.97, 1.669, 10.365], [8.044, 5.905, 9.611], [7.746, 10.481, 5.869], [3.649, 1.097, 5.684], [9.071, 6.394, 5.636], [5.032, 4.987, 10.21], [6.261, 3.626, 12.067], [9.815, 1.931, 7.368], [0.899, 1.515, 5.268], [4.875, 1.578, 12.811], [9.45, 4.824, 7.698], [9.256, 0.728, 8.307], [8.181, 7.773, 7.796], [7.981, 8.925, 5.429], [4.162, 5.021, 12.813], [7.58, 1.542, 12.65], [8.751, 1.072, 5.152], [4.277, 0.396, 13.818], [6.616, 7.925, 10.049], [1.046, 2.738, 9.799], [8.565, 6.37, 20.085], [7.002, 9.118, 23.419], [7.069, 0.384, 19.483], [8.752, 6.534, 22.32], [5.25, 1.282, 22.318], [3.603, 2.188, 19.78], [5.25, 6.531, 22.321], [6.803, 5.076, 15.738], [6.624, 4.916, 19.739], [10.126, 4.301, 18.511], [6.686, 9.947, 16.01], [0.459, 0.945, 14.654], [1.749, 10.413, 23.789], [10.24, 8.274, 19.304], [0.005, 5.125, 21.841], [1.885, 9.27, 16.441], [0.002, 9.12, 23.42], [1.75, 6.532, 22.325], [10.498, 10.374, 21.836], [1.784, 6.382, 20.292], [6.841, 6.204, 18.148], [3.499, 10.369, 21.834], [0.002, 3.868, 23.422], [7.002, 2.395, 22.03], [1.749, 2.718, 23.845], [3.518, 0.928, 18.23], [8.328, 4.874, 17.055], [5.319, 1.173, 20.207], [7.49, 3.674, 18.416], [8.752, 7.969, 23.847], [10.124, 7.0, 12.321], [5.25, 10.41, 23.79], [8.083, 7.84, 18.586], [0.002, 7.651, 22.03], [9.666, 4.434, 15.616], [2.428, 3.783, 19.25], [8.749, 10.411, 23.794], [3.451, 5.707, 19.335], [8.752, 1.283, 22.319], [3.502, 9.118, 23.418], [0.104, 6.205, 19.272], [1.751, 7.972, 23.848], [9.368, 6.629, 17.497], [8.549, 9.842, 18.473], [7.003, 10.368, 21.834], [3.5, 7.644, 22.032], [5.191, 6.319, 20.212], [0.366, 0.812, 17.971], [8.859, 1.119, 20.186], [4.434, 9.537, 18.504], [0.001, 2.402, 22.027], [2.78, 7.503, 16.671], [4.791, 8.697, 16.766], [7.002, 7.645, 22.031], [8.748, 5.16, 23.791], [0.815, 2.731, 18.604], [8.288, 0.002, 15.09], [1.639, 6.056, 17.829], [5.251, 2.718, 23.844], [3.497, 5.117, 21.838], [10.297, 10.27, 19.562], [6.258, 9.016, 19.332], [6.999, 5.119, 21.836], [3.5, 2.395, 22.03], [5.249, 5.16, 23.794], [3.5, 3.867, 23.421], [8.753, 2.719, 23.847], [1.748, 1.284, 22.316], [1.639, 2.893, 16.82], [5.251, 7.97, 23.845], [7.001, 3.866, 23.419], [1.751, 5.161, 23.801], [8.689, 4.484, 13.161], [3.385, 1.172, 14.923], [5.481, 10.067, 14.437], [10.093, 8.496, 15.349], [6.226, 0.593, 17.607], [4.554, 3.249, 16.498], [1.662, 0.778, 16.163], [7.376, 8.143, 16.537], [2.058, 2.575, 12.93], [1.627, 1.429, 20.165], [4.084, 6.788, 14.948], [4.191, 5.83, 17.408], [9.312, 0.756, 13.484], [2.636, 4.517, 14.755], [5.758, 6.682, 16.385], [4.885, 3.836, 19.427], [3.264, 8.01, 18.754], [1.06, 4.886, 16.119]]}, "structure_after_r2SCAN": {"cell_angstrom": [10.5, 10.5, 29.0], "elements": "Si O Si Si Si O O O O Si O O Si O O O O O Si O O Si O O Si Si O Si O Si O O O O Si O O Si O Si O O O Si Si O Si Si Si O Si O O O Si O O O O O O O O Si O O O O O Si O O O Hf Hf Hf Hf Hf Hf O Hf O Hf O O O O O Hf Hf O O O O Hf O O O Hf O O O O O Hf O O O O Hf Hf Hf Hf O O O O O O O O Hf O Hf O O O Hf O O O O Hf O O O O Hf O Hf O O Hf O Ba O O Ba O Ba Sc O Ba O O O Sc O Sc O O Sc", "tags": "111101100011101111100011001001100010010001111001001111000110010000110111121221211111212122211222211112121211212212112211112112211122112222221222111111111111111111", "positions_angstrom": [[9.331, 8.263, 11.791], [10.006, 9.513, 12.464], [6.436, 7.618, 11.625], [2.296, 7.316, 9.465], [8.864, 7.868, 6.311], [10.265, 2.064, 11.999], [1.386, 6.226, 10.247], [5.533, 2.681, 6.648], [7.373, 4.471, 6.008], [2.384, 2.802, 8.864], [3.348, 9.979, 12.697], [9.264, 3.823, 10.251], [5.383, 4.887, 11.737], [10.433, 10.126, 8.539], [4.539, 10.044, 10.325], [9.093, 1.349, 9.765], [9.229, 8.202, 10.168], [3.442, 1.861, 9.699], [8.039, 7.472, 9.348], [9.747, 3.645, 5.359], [7.304, 3.575, 8.452], [9.928, 2.061, 5.739], [6.468, 6.059, 12.074], [1.774, 6.435, 15.008], [4.35, 5.27, 8.768], [6.373, 3.944, 7.159], [2.596, 8.467, 10.57], [0.784, 9.171, 7.527], [3.167, 4.187, 8.649], [3.102, 5.77, 13.89], [2.352, 6.624, 12.653], [6.188, 0.344, 5.629], [8.029, 0.079, 7.475], [1.421, 7.861, 8.212], [1.066, 6.054, 11.857], [2.064, 2.247, 7.4], [4.922, 0.519, 7.982], [6.322, 1.943, 11.878], [10.311, 8.581, 6.39], [8.949, 4.845, 6.141], [3.718, 6.763, 8.847], [0.735, 4.576, 12.284], [7.78, 8.164, 12.372], [8.534, 4.495, 8.994], [4.766, 0.912, 9.553], [1.906, 10.106, 6.844], [2.13, 1.106, 6.267], [10.091, 2.436, 10.476], [5.07, 1.144, 6.482], [5.334, 5.141, 7.499], [3.813, 9.113, 11.404], [4.954, 8.111, 11.966], [6.04, 1.597, 10.288], [8.043, 5.885, 9.61], [7.746, 10.481, 5.869], [3.649, 1.097, 5.684], [9.071, 6.394, 5.636], [5.102, 4.96, 10.15], [6.301, 3.577, 11.978], [9.815, 1.931, 7.368], [0.899, 1.515, 5.268], [4.962, 1.494, 12.683], [9.45, 4.824, 7.698], [9.256, 0.728, 8.307], [8.181, 7.773, 7.796], [7.981, 8.925, 5.429], [4.114, 4.906, 12.677], [7.67, 1.513, 12.574], [8.751, 1.072, 5.152], [4.408, 0.293, 13.677], [6.64, 7.916, 10.03], [1.045, 2.719, 9.765], [8.691, 6.135, 19.714], [7.122, 8.856, 23.037], [7.216, 0.182, 19.124], [8.872, 6.272, 21.938], [5.369, 1.02, 21.936], [3.707, 1.952, 19.4], [5.37, 6.269, 21.939], [7.002, 4.883, 15.369], [6.744, 4.684, 19.367], [10.241, 4.127, 18.15], [6.841, 9.746, 15.749], [0.657, 0.775, 14.463], [1.869, 10.151, 23.407], [10.371, 8.065, 18.941], [0.125, 4.863, 21.459], [2.046, 9.048, 16.161], [0.121, 8.858, 23.038], [1.87, 6.27, 21.943], [10.617, 10.112, 21.454], [1.92, 6.172, 19.926], [7.011, 5.97, 17.788], [3.618, 10.107, 21.452], [0.121, 3.606, 23.04], [7.122, 2.133, 21.648], [1.868, 2.456, 23.463], [3.596, 0.705, 17.846], [8.499, 4.665, 16.737], [5.395, 0.867, 19.813], [7.587, 3.432, 18.032], [8.872, 7.707, 23.465], [10.167, 6.92, 12.254], [5.37, 10.148, 23.408], [8.22, 7.63, 18.224], [0.122, 7.389, 21.648], [9.838, 4.214, 15.321], [2.478, 3.549, 19.004], [8.868, 10.149, 23.412], [3.567, 5.427, 19.008], [8.872, 1.021, 21.938], [3.621, 8.856, 23.036], [0.234, 6.024, 18.93], [1.87, 7.71, 23.466], [9.534, 6.437, 17.127], [8.686, 9.634, 18.121], [7.122, 10.106, 21.452], [3.62, 7.382, 21.65], [5.32, 6.061, 19.837], [0.468, 0.608, 17.63], [9.005, 0.927, 19.81], [4.57, 9.36, 18.235], [0.12, 2.14, 21.645], [3.015, 7.332, 16.419], [4.943, 8.512, 16.494], [7.122, 7.383, 21.649], [8.868, 4.898, 23.41], [0.868, 2.511, 18.333], [8.469, -0.162, 14.925], [1.794, 5.881, 17.49], [5.371, 2.456, 23.462], [3.617, 4.855, 21.456], [10.441, 10.054, 19.219], [6.424, 8.801, 18.953], [7.118, 4.857, 21.454], [3.62, 2.133, 21.649], [5.368, 4.898, 23.412], [3.619, 3.605, 23.04], [8.872, 2.457, 23.465], [1.868, 1.022, 21.934], [1.734, 2.696, 16.595], [5.371, 7.708, 23.463], [7.121, 3.604, 23.038], [1.87, 4.899, 23.419], [8.715, 4.427, 13.013], [3.581, 1.06, 14.818], [5.649, 9.943, 14.181], [10.316, 8.339, 15.083], [6.37, 0.453, 17.275], [4.872, 3.063, 16.152], [1.871, 0.595, 15.98], [7.524, 7.919, 16.196], [2.198, 2.49, 12.774], [1.736, 1.137, 19.799], [4.25, 6.637, 14.714], [4.375, 5.633, 17.125], [9.464, 0.693, 13.391], [2.78, 4.279, 14.594], [5.926, 6.48, 16.04], [4.986, 3.585, 19.038], [3.401, 7.849, 18.467], [1.225, 4.623, 15.9]]}, "run_times": ["melt and quench of 2 cells with the learned potential PET-MAD, 64 runs (162 atoms): 1,989 to 7,762 s each on 4 vCPUs (AMD EPYC, Intel Xeon).", "r²SCAN relaxation, 128 runs (162 atoms): 109 to 644 s each on 16 vCPUs (AMD EPYC, Intel Xeon).", "HSE06 single point, 4 runs (162 atoms): 524 to 730 s each on 16 vCPUs (AMD EPYC)."]}